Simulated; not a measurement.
{"material": "amorphous Si₀.₆La₀.₄O₁.₈ on 4H-SiC", "family": "amorphous insulators on GaN and silicon carbide", "design": {"channel": "4H-SiC", "host": "Si", "guest": "La", "share": 0.4, "nitrogen": 0}, "what": "one periodic stack of amorphous Si₀.₆La₀.₄O₁.₈ and 4H-SiC(0001), with two interfaces", "formula": "La14C120H24O75Si141", "method": "Quenched from the melt with the learned potential PET-MAD, and partly relaxed in r²SCAN with the channel's inner planes held. The barriers use this stack's line-up, HSE06 edges for the channel, and dielectric-dependent PBE0 edges for the vibrating glass. The channel is two mirrored halves, whose backs are capped with hydrogen and face each other across a gap.", "check_against_measurements": {"summary": "Barriers for holes were compared with 18 photoemission values from three groups, mostly of simple oxides on GaN. A change of insulator within one group's values was 0.63 eV off, against 1.03 eV for predicting no change, but among the metal oxides alone it was hardly better than predicting no change. Barriers for electrons failed the same check (1.6 eV off, no better than no change), and oxynitrides, the interface's own dipole and the other properties are unchecked.", "properties": {"barrier for holes": {"bar": "missed, with an error in a change of 0.63 eV, where 0.5 was allowed and predicting no change gives 1.03", "least_change_taken_as_resolved": "0.65 eV"}}, "failed": {"barrier for electrons": "an error in a change of 1.63 eV, against a bar of 0.50 and 1.60 for predicting no change"}}, "known_limit": "Against 12 measured cases on GaN and SiC, ten of this method's conduction edges were within about 0.8 eV, as often high as low. MgO's was about 3 eV too low, and that of an oxide of Al and Ti 1.5 eV too high. So a change in the barrier for electrons between insulators was no better than predicting none.", "caveats": ["By our own rule, a cell is partly crystallised if its cations' strongest Bragg peak is over half a perfect crystal's. Glassy ones have 0.15 to 0.4 of it, and some lie between.", "The hybrid's gaps of these glasses can miss those of real films by about 2 eV either way. Silica's is 9.9 eV against a measured 8.9 (Afanas'ev and Stesmans, 2000), and MgO's barriers on GaN are 2.3 eV for holes and 0.1 for electrons, against a measured 1.2 and 2.8 (Supardan and colleagues, 2019)."], "against_photoemission": "This very pair wasn't compared. In the check's SiO₂ on 4H-SiC, the insulator's conduction edge over the channel's valence edge is 0.13 eV above one group's measured value, and the barrier for holes is 0.88 eV above one group's measured value. This design may miss by another amount.", "quench_ps": 13.8, "partly_crystallised": false, "strongest_bragg_peak_of_the_cations": 0.281, "barriers_ev": {"electrons": 2.389, "holes": 1.828}, "r2scan_gap_at_one_k_point_ev": 2.586, "largest_force_left_ev_angstrom": 0.041, "structure_from_learned_potential": {"lattice_angstrom": [[9.228, 5.328, 0.0], [-9.228, 5.328, 0.0], [0.0, 0.0, 45.174]], "sites_fractional": [["Si", 0.9988, 0.4996, 0.6058], ["Si", 0.1655, 0.8319, 0.6055], ["Si", 0.9921, 0.9967, 0.6062], ["Si", 0.1674, 0.3374, 0.6061], ["Si", 0.3292, 0.6682, 0.6056], ["Si", 0.3337, 0.1708, 0.6072], ["Si", 0.5005, 0.501, 0.6034], ["Si", 0.6576, 0.8321, 0.6069], ["Si", 0.4976, 0.0013, 0.61], ["Si", 0.6644, 0.3328, 0.6065], ["Si", 0.8338, 0.672, 0.6082], ["Si", 0.8358, 0.1684, 0.6078], ["C", 0.1638, 0.6661, 0.5913], ["C", 0.3323, 0.0027, 0.5944], ["C", 0.1638, 0.1654, 0.594], ["C", 0.3344, 0.5039, 0.5921], ["C", 0.4944, 0.8355, 0.5929], ["C", 0.4984, 0.3323, 0.5916], ["C", 0.6677, 0.6693, 0.5928], ["C", 0.8282, 0.9985, 0.5928], ["C", 0.6658, 0.1665, 0.5942], ["C", 0.8313, 0.5022, 0.5943], ["C", 0.9992, 0.8339, 0.593], ["C", 0.9995, 0.3345, 0.5925], ["Si", 0.1664, 0.6665, 0.5502], ["Si", 0.3336, 0.0008, 0.5514], ["Si", 0.1661, 0.166, 0.5512], ["Si", 0.3334, 0.5011, 0.5504], ["Si", 0.4991, 0.8342, 0.5511], ["Si", 0.4995, 0.3324, 0.5502], ["Si", 0.6675, 0.6676, 0.5508], ["Si", 0.8322, 0.9998, 0.551], ["Si", 0.6663, 0.1661, 0.5517], ["Si", 0.8328, 0.5005, 0.5513], ["Si", 0.9996, 0.8332, 0.5508], ["Si", 0.9996, 0.3333, 0.5508], ["C", 0.1667, 0.5, 0.5371], ["C", 0.3333, 0.8333, 0.5371], ["C", 0.1667, 1.0, 0.5371], ["C", 0.3333, 0.3333, 0.5371], ["C", 0.5, 0.6667, 0.5371], ["C", 0.5, 0.1667, 0.5371], ["C", 0.6667, 0.5, 0.5371], ["C", 0.8333, 0.8333, 0.5371], ["C", 0.6667, 1.0, 0.5371], ["C", 0.8333, 0.3333, 0.5371], ["C", 0.0, 0.6667, 0.5371], ["C", 0.0, 0.1667, 0.5371], ["Si", 0.1667, 0.5, 0.4952], ["Si", 0.3333, 0.8333, 0.4952], ["Si", 0.1667, 1.0, 0.4952], ["Si", 0.3333, 0.3333, 0.4952], ["Si", 0.5, 0.6667, 0.4952], ["Si", 0.5, 0.1667, 0.4952], ["Si", 0.6667, 0.5, 0.4952], ["Si", 0.8333, 0.8333, 0.4952], ["Si", 0.6667, 1.0, 0.4952], ["Si", 0.8333, 0.3333, 0.4952], ["Si", 0.0, 0.6667, 0.4952], ["Si", 0.0, 0.1667, 0.4952], ["C", 0.1667, 0.6667, 0.4812], ["C", 0.3333, 0.0, 0.4812], ["C", 0.1667, 0.1667, 0.4812], ["C", 0.3333, 0.5, 0.4812], ["C", 0.5, 0.8333, 0.4812], ["C", 0.5, 0.3333, 0.4812], ["C", 0.6667, 0.6667, 0.4812], ["C", 0.8333, 0.0, 0.4812], ["C", 0.6667, 0.1667, 0.4812], ["C", 0.8333, 0.5, 0.4812], ["C", 0.0, 0.8333, 0.4812], ["C", 0.0, 0.3333, 0.4812], ["Si", 0.1667, 0.6667, 0.4394], ["Si", 0.3333, 0.0, 0.4394], ["Si", 0.1667, 0.1667, 0.4394], ["Si", 0.3333, 0.5, 0.4394], ["Si", 0.5, 0.8333, 0.4394], ["Si", 0.5, 0.3333, 0.4394], ["Si", 0.6667, 0.6667, 0.4394], ["Si", 0.8333, 0.0, 0.4394], ["Si", 0.6667, 0.1667, 0.4394], ["Si", 0.8333, 0.5, 0.4394], ["Si", 0.0, 0.8333, 0.4394], ["Si", 0.0, 0.3333, 0.4394], ["C", 1.0, 0.5, 0.4256], ["C", 0.1667, 0.8333, 0.4256], ["C", 0.0, 0.0, 0.4256], ["C", 0.1667, 0.3333, 0.4256], ["C", 0.3333, 0.6667, 0.4256], ["C", 0.3333, 0.1667, 0.4256], ["C", 0.5, 0.5, 0.4256], ["C", 0.6667, 0.8333, 0.4256], ["C", 0.5, 1.0, 0.4256], ["C", 0.6667, 0.3333, 0.4256], ["C", 0.8333, 0.6667, 0.4256], ["C", 0.8333, 0.1667, 0.4256], ["Si", 1.0, 0.5, 0.3837], ["Si", 0.1667, 0.8333, 0.3837], ["Si", 0.0, 0.0, 0.3837], ["Si", 0.1667, 0.3333, 0.3837], ["Si", 0.3333, 0.6667, 0.3837], ["Si", 0.3333, 0.1667, 0.3837], ["Si", 0.5, 0.5, 0.3837], ["Si", 0.6667, 0.8333, 0.3837], ["Si", 0.5, 1.0, 0.3837], ["Si", 0.6667, 0.3333, 0.3837], ["Si", 0.8333, 0.6667, 0.3837], ["Si", 0.8333, 0.1667, 0.3837], ["C", 0.1667, 0.6667, 0.3697], ["C", 0.3333, 0.0, 0.3697], ["C", 0.1667, 0.1667, 0.3697], ["C", 0.3333, 0.5, 0.3697], ["C", 0.5, 0.8333, 0.3697], ["C", 0.5, 0.3333, 0.3697], ["C", 0.6667, 0.6667, 0.3697], ["C", 0.8333, 0.0, 0.3697], ["C", 0.6667, 0.1667, 0.3697], ["C", 0.8333, 0.5, 0.3697], ["C", 0.0, 0.8333, 0.3697], ["C", 0.0, 0.3333, 0.3697], ["H", 0.1667, 0.6667, 0.346], ["H", 0.3333, 0.0, 0.346], ["H", 0.1667, 0.1667, 0.346], ["H", 0.3333, 0.5, 0.346], ["H", 0.5, 0.8333, 0.346], ["H", 0.5, 0.3333, 0.346], ["H", 0.6667, 0.6667, 0.346], ["H", 0.8333, 0.0, 0.346], ["H", 0.6667, 0.1667, 0.346], ["H", 0.8333, 0.5, 0.346], ["H", 0.0, 0.8333, 0.346], ["H", 0.0, 0.3333, 0.346], ["Si", 0.0002, 0.5018, 0.0019], ["Si", 0.1659, 0.8316, 0.0012], ["Si", 0.0047, 0.9999, 0.9989], ["Si", 0.1677, 0.3369, 0.0003], ["Si", 0.3298, 0.6672, 0.0001], ["Si", 0.335, 0.1667, 0.0013], ["Si", 0.501, 0.5016, 0.0018], ["Si", 0.6664, 0.8295, 0.9994], ["Si", 0.4993, 0.001, 0.0001], ["Si", 0.6635, 0.3306, 0.9998], ["Si", 0.8281, 0.665, 0.9998], ["Si", 0.8343, 0.1666, 0.9993], ["C", 0.1664, 0.6671, 0.0158], ["C", 0.3322, 0.9985, 0.0146], ["C", 0.1676, 0.1685, 0.0132], ["C", 0.333, 0.502, 0.0138], ["C", 0.5002, 0.8336, 0.0124], ["C", 0.5002, 0.3337, 0.0146], ["C", 0.6666, 0.6674, 0.0156], ["C", 0.835, 0.9993, 0.012], ["C", 0.6679, 0.1663, 0.0137], ["C", 0.8302, 0.4983, 0.013], ["C", 0.9983, 0.8316, 0.0132], ["C", 0.9992, 0.3328, 0.0137], ["Si", 0.1669, 0.6669, 0.0566], ["Si", 0.3332, 0.9995, 0.0561], ["Si", 0.1667, 0.167, 0.0556], ["Si", 0.3331, 0.5005, 0.0559], ["Si", 0.5, 0.8333, 0.0553], ["Si", 0.5003, 0.3335, 0.0561], ["Si", 0.6669, 0.6671, 0.0564], ["Si", 0.8336, 0.9996, 0.0551], ["Si", 0.6671, 0.1667, 0.0557], ["Si", 0.8322, 0.4996, 0.0556], ["Si", 0.9993, 0.833, 0.0556], ["Si", 0.9996, 0.333, 0.0558], ["C", 0.1667, 0.5, 0.0696], ["C", 0.3333, 0.8333, 0.0696], ["C", 0.1667, 1.0, 0.0696], ["C", 0.3333, 0.3333, 0.0696], ["C", 0.5, 0.6667, 0.0696], ["C", 0.5, 0.1667, 0.0696], ["C", 0.6667, 0.5, 0.0696], ["C", 0.8333, 0.8333, 0.0696], ["C", 0.6667, 1.0, 0.0696], ["C", 0.8333, 0.3333, 0.0696], ["C", 0.0, 0.6667, 0.0696], ["C", 0.0, 0.1667, 0.0696], ["Si", 0.1667, 0.5, 0.1115], ["Si", 0.3333, 0.8333, 0.1115], ["Si", 0.1667, 1.0, 0.1115], ["Si", 0.3333, 0.3333, 0.1115], ["Si", 0.5, 0.6667, 0.1115], ["Si", 0.5, 0.1667, 0.1115], ["Si", 0.6667, 0.5, 0.1115], ["Si", 0.8333, 0.8333, 0.1115], ["Si", 0.6667, 1.0, 0.1115], ["Si", 0.8333, 0.3333, 0.1115], ["Si", 0.0, 0.6667, 0.1115], ["Si", 0.0, 0.1667, 0.1115], ["C", 0.1667, 0.6667, 0.1254], ["C", 0.3333, 0.0, 0.1254], ["C", 0.1667, 0.1667, 0.1254], ["C", 0.3333, 0.5, 0.1254], ["C", 0.5, 0.8333, 0.1254], ["C", 0.5, 0.3333, 0.1254], ["C", 0.6667, 0.6667, 0.1254], ["C", 0.8333, 0.0, 0.1254], ["C", 0.6667, 0.1667, 0.1254], ["C", 0.8333, 0.5, 0.1254], ["C", 0.0, 0.8333, 0.1254], ["C", 0.0, 0.3333, 0.1254], ["Si", 0.1667, 0.6667, 0.1672], ["Si", 0.3333, 0.0, 0.1672], ["Si", 0.1667, 0.1667, 0.1672], ["Si", 0.3333, 0.5, 0.1672], ["Si", 0.5, 0.8333, 0.1672], ["Si", 0.5, 0.3333, 0.1672], ["Si", 0.6667, 0.6667, 0.1672], ["Si", 0.8333, 0.0, 0.1672], ["Si", 0.6667, 0.1667, 0.1672], ["Si", 0.8333, 0.5, 0.1672], ["Si", 0.0, 0.8333, 0.1672], ["Si", 0.0, 0.3333, 0.1672], ["C", 1.0, 0.5, 0.181], ["C", 0.1667, 0.8333, 0.181], ["C", 0.0, 0.0, 0.181], ["C", 0.1667, 0.3333, 0.181], ["C", 0.3333, 0.6667, 0.181], ["C", 0.3333, 0.1667, 0.181], ["C", 0.5, 0.5, 0.181], ["C", 0.6667, 0.8333, 0.181], ["C", 0.5, 1.0, 0.181], ["C", 0.6667, 0.3333, 0.181], ["C", 0.8333, 0.6667, 0.181], ["C", 0.8333, 0.1667, 0.181], ["Si", 1.0, 0.5, 0.2229], ["Si", 0.1667, 0.8333, 0.2229], ["Si", 0.0, 0.0, 0.2229], ["Si", 0.1667, 0.3333, 0.2229], ["Si", 0.3333, 0.6667, 0.2229], ["Si", 0.3333, 0.1667, 0.2229], ["Si", 0.5, 0.5, 0.2229], ["Si", 0.6667, 0.8333, 0.2229], ["Si", 0.5, 1.0, 0.2229], ["Si", 0.6667, 0.3333, 0.2229], ["Si", 0.8333, 0.6667, 0.2229], ["Si", 0.8333, 0.1667, 0.2229], ["C", 0.1667, 0.6667, 0.2369], ["C", 0.3333, 0.0, 0.2369], ["C", 0.1667, 0.1667, 0.2369], ["C", 0.3333, 0.5, 0.2369], ["C", 0.5, 0.8333, 0.2369], ["C", 0.5, 0.3333, 0.2369], ["C", 0.6667, 0.6667, 0.2369], ["C", 0.8333, 0.0, 0.2369], ["C", 0.6667, 0.1667, 0.2369], ["C", 0.8333, 0.5, 0.2369], ["C", 0.0, 0.8333, 0.2369], ["C", 0.0, 0.3333, 0.2369], ["H", 0.1667, 0.6667, 0.2606], ["H", 0.3333, 0.0, 0.2606], ["H", 0.1667, 0.1667, 0.2606], ["H", 0.3333, 0.5, 0.2606], ["H", 0.5, 0.8333, 0.2606], ["H", 0.5, 0.3333, 0.2606], ["H", 0.6667, 0.6667, 0.2606], ["H", 0.8333, 0.0, 0.2606], ["H", 0.6667, 0.1667, 0.2606], ["H", 0.8333, 0.5, 0.2606], ["H", 0.0, 0.8333, 0.2606], ["H", 0.0, 0.3333, 0.2606], ["O", 0.8451, 0.6972, 0.6449], ["La", 0.0073, 0.6011, 0.7516], ["O", 0.0292, 0.1722, 0.9225], ["O", 0.4779, 0.1541, 0.915], ["O", 0.3985, 0.0226, 0.7929], ["O", 0.6316, 0.8186, 0.6422], ["Si", 0.1771, 0.4427, 0.7282], ["O", 0.8607, 0.0098, 0.8468], ["O", 0.0936, 0.985, 0.8301], ["O", 0.9189, 0.3507, 0.9163], ["La", 0.7111, 0.8586, 0.8829], ["O", 0.0148, 0.5173, 0.6422], ["O", 0.5041, 0.486, 0.6399], ["Si", 0.957, 0.2727, 0.7975], ["O", 0.5654, 0.9915, 0.8518], ["O", 0.1682, 0.3515, 0.9642], ["O", 0.9997, 0.3889, 0.7255], ["O", 0.4727, 0.8383, 0.7063], ["O", 0.0458, 0.4427, 0.7937], ["Si", 0.3074, 0.8841, 0.7722], ["Si", 0.8986, 0.8383, 0.6673], ["O", 0.2988, 0.7491, 0.84], ["Si", 0.3333, 0.0856, 0.8927], ["Si", 0.4126, 0.8566, 0.8649], ["La", 0.1188, 0.1961, 0.6782], ["O", 0.8495, 0.17, 0.6433], ["O", 0.875, 0.1886, 0.7664], ["La", 0.7317, 0.2423, 0.8625], ["O", 0.6387, 0.3058, 0.9633], ["O", 0.1631, 0.8126, 0.9647], ["O", 0.7177, 0.1938, 0.7178], ["O", 0.369, 0.2062, 0.8678], ["O", 0.5087, 0.6417, 0.7339], ["Si", 0.8712, 0.1875, 0.9277], ["O", 0.2328, 0.5837, 0.7479], ["O", 0.8807, 0.5765, 0.8188], ["O", 0.9745, 0.9807, 0.643], ["O", 0.6237, 0.6334, 0.9152], ["La", 0.4773, 0.6319, 0.6787], ["O", 0.0305, 0.0039, 0.963], ["O", 0.7499, 0.0853, 0.9053], ["O", 0.4053, 0.2996, 0.7644], ["O", 0.3529, 0.1631, 0.9654], ["O", 0.1726, 0.7512, 0.7906], ["La", 0.6151, 0.4805, 0.7396], ["La", 0.2904, 0.5931, 0.7994], ["O", 0.1815, 0.3476, 0.6412], ["Si", 0.4924, 0.1626, 0.9505], ["O", 0.3276, 0.324, 0.9208], ["La", 0.3388, 0.1891, 0.813], ["Si", 0.1563, 0.6665, 0.9518], ["O", 0.1844, 0.4444, 0.9057], ["O", 0.1562, 0.6841, 0.6909], ["O", 0.6633, 0.8047, 0.9633], ["O", 0.523, 0.4005, 0.69], ["Si", 0.7309, 0.4566, 0.8041], ["O", 0.0562, 0.2056, 0.8109], ["Si", 0.1899, 0.3301, 0.9298], ["La", 0.0756, 0.7467, 0.8403], ["O", 0.0173, 0.5232, 0.9661], ["Si", 0.5695, 0.5982, 0.8216], ["O", 0.1652, 0.8087, 0.642], ["La", 0.6888, 0.0258, 0.6785], ["La", 0.4343, 0.4815, 0.8826], ["O", 0.4011, 0.4631, 0.8275], ["Si", 0.8672, 0.2202, 0.7307], ["Si", 0.1534, 0.6571, 0.6565], ["O", 0.7702, 0.8242, 0.6887], ["O", 0.0023, 0.4975, 0.8677], ["O", 0.801, 0.6592, 0.9638], ["O", 0.1853, 0.0332, 0.9121], ["O", 0.9184, 0.122, 0.7116], ["O", 0.8646, 0.9359, 0.7935], ["O", 0.758, 0.4144, 0.7713], ["O", 0.4978, 0.0219, 0.9639], ["O", 0.3571, 0.1997, 0.6451], ["Si", 0.9714, 0.0269, 0.8206], ["O", 0.4297, 0.8264, 0.7667], ["O", 0.6403, 0.5446, 0.7962], ["Si", 0.2521, 0.2036, 0.7471], ["O", 0.0383, 0.8986, 0.6893], ["O", 0.1237, 0.6452, 0.9167], ["O", 0.6475, 0.6342, 0.8534], ["O", 0.4926, 0.0021, 0.646], ["Si", 0.5166, 0.7978, 0.7379], ["Si", 0.0369, 0.007, 0.9272], ["O", 0.8403, 0.1682, 0.9627], ["O", 0.6247, 0.3267, 0.8267], ["O", 0.3038, 0.6628, 0.6429], ["O", 0.1807, 0.3113, 0.7458], ["O", 0.5495, 0.7291, 0.8095], ["O", 0.2637, 0.1546, 0.7137], ["O", 0.8189, 0.2191, 0.8195], ["O", 0.2453, 0.4504, 0.6964], ["O", 0.6443, 0.336, 0.6431], ["O", 0.2365, 0.8796, 0.7408], ["La", 0.2825, 0.9447, 0.6925], ["O", 0.5154, 0.5183, 0.966], ["Si", 0.0571, 0.4891, 0.8997], ["Si", 0.6552, 0.6551, 0.9496], ["Si", 0.5104, 0.3499, 0.6566], ["O", 0.8994, 0.8851, 0.9119], ["O", 0.3029, 0.6678, 0.9638], ["O", 0.4513, 0.757, 0.8856], ["O", 0.6802, 0.9124, 0.7478], ["La", 0.6585, 0.9765, 0.7984], ["La", 0.9094, 0.9138, 0.7419], ["O", 0.1482, 0.0698, 0.7679], ["O", 0.8483, 0.6764, 0.7403], ["O", 0.32, 0.9348, 0.8789]]}, "structure_after_r2scan": {"lattice_angstrom": [[9.228, 5.328, 0.0], [-9.228, 5.328, 0.0], [0.0, 0.0, 45.174]], "sites_fractional": [["Si", 0.9998, 0.4997, 0.6057], ["Si", 0.1671, 0.8318, 0.6054], ["Si", 0.9927, 0.996, 0.6061], ["Si", 0.1682, 0.3373, 0.6061], ["Si", 0.3305, 0.6675, 0.6051], ["Si", 0.3346, 0.1705, 0.6069], ["Si", 0.5012, 0.5009, 0.6032], ["Si", 0.6581, 0.8308, 0.607], ["Si", 0.4997, 0.0014, 0.6102], ["Si", 0.6657, 0.3332, 0.6063], ["Si", 0.835, 0.6715, 0.6079], ["Si", 0.837, 0.1683, 0.6076], ["C", 0.1649, 0.666, 0.5911], ["C", 0.3337, 0.0027, 0.5944], ["C", 0.1643, 0.1651, 0.5939], ["C", 0.3352, 0.5032, 0.5918], ["C", 0.4957, 0.8353, 0.5928], ["C", 0.4993, 0.3324, 0.5913], ["C", 0.6685, 0.6687, 0.5926], ["C", 0.8289, 0.9979, 0.5928], ["C", 0.6671, 0.167, 0.5942], ["C", 0.8325, 0.502, 0.5941], ["C", 0.0008, 0.8339, 0.5928], ["C", 0.0005, 0.3347, 0.5924], ["Si", 0.1665, 0.6664, 0.5502], ["Si", 0.3339, 0.0007, 0.5516], ["Si", 0.1661, 0.1658, 0.5513], ["Si", 0.3336, 0.501, 0.5504], ["Si", 0.4993, 0.8343, 0.5512], ["Si", 0.4996, 0.3324, 0.5502], ["Si", 0.6676, 0.6676, 0.5509], ["Si", 0.832, 0.9995, 0.5512], ["Si", 0.6665, 0.1661, 0.5518], ["Si", 0.833, 0.5004, 0.5514], ["Si", 0.9999, 0.8332, 0.5509], ["Si", 0.9998, 0.3334, 0.551], ["C", 0.1667, 0.5, 0.5371], ["C", 0.3333, 0.8333, 0.5371], ["C", 0.1667, 1.0, 0.5371], ["C", 0.3333, 0.3333, 0.5371], ["C", 0.5, 0.6667, 0.5371], ["C", 0.5, 0.1667, 0.5371], ["C", 0.6667, 0.5, 0.5371], ["C", 0.8333, 0.8333, 0.5371], ["C", 0.6667, 1.0, 0.5371], ["C", 0.8333, 0.3333, 0.5371], ["C", 0.0, 0.6667, 0.5371], ["C", 0.0, 0.1667, 0.5371], ["Si", 0.1667, 0.5, 0.4952], ["Si", 0.3333, 0.8333, 0.4952], ["Si", 0.1667, 1.0, 0.4952], ["Si", 0.3333, 0.3333, 0.4952], ["Si", 0.5, 0.6667, 0.4952], ["Si", 0.5, 0.1667, 0.4952], ["Si", 0.6667, 0.5, 0.4952], ["Si", 0.8333, 0.8333, 0.4952], ["Si", 0.6667, 1.0, 0.4952], ["Si", 0.8333, 0.3333, 0.4952], ["Si", 0.0, 0.6667, 0.4952], ["Si", 0.0, 0.1667, 0.4952], ["C", 0.1667, 0.6667, 0.4812], ["C", 0.3333, 0.0, 0.4812], ["C", 0.1667, 0.1667, 0.4812], ["C", 0.3333, 0.5, 0.4812], ["C", 0.5, 0.8333, 0.4812], ["C", 0.5, 0.3333, 0.4812], ["C", 0.6667, 0.6667, 0.4812], ["C", 0.8333, 0.0, 0.4812], ["C", 0.6667, 0.1667, 0.4812], ["C", 0.8333, 0.5, 0.4812], ["C", 0.0, 0.8333, 0.4812], ["C", 0.0, 0.3333, 0.4812], ["Si", 0.1667, 0.6667, 0.4394], ["Si", 0.3333, 0.0, 0.4394], ["Si", 0.1667, 0.1667, 0.4394], ["Si", 0.3333, 0.5, 0.4394], ["Si", 0.5, 0.8333, 0.4394], ["Si", 0.5, 0.3333, 0.4394], ["Si", 0.6667, 0.6667, 0.4394], ["Si", 0.8333, 0.0, 0.4394], ["Si", 0.6667, 0.1667, 0.4394], ["Si", 0.8333, 0.5, 0.4394], ["Si", 0.0, 0.8333, 0.4394], ["Si", 0.0, 0.3333, 0.4394], ["C", 1.0, 0.5, 0.4256], ["C", 0.1667, 0.8333, 0.4256], ["C", 0.0, 0.0, 0.4256], ["C", 0.1667, 0.3333, 0.4256], ["C", 0.3333, 0.6667, 0.4256], ["C", 0.3333, 0.1667, 0.4256], ["C", 0.5, 0.5, 0.4256], ["C", 0.6667, 0.8333, 0.4256], ["C", 0.5, 1.0, 0.4256], ["C", 0.6667, 0.3333, 0.4256], ["C", 0.8333, 0.6667, 0.4256], ["C", 0.8333, 0.1667, 0.4256], ["Si", 1.0, 0.5, 0.3837], ["Si", 0.1667, 0.8333, 0.3837], ["Si", 0.0, 0.0, 0.3837], ["Si", 0.1667, 0.3333, 0.3837], ["Si", 0.3333, 0.6667, 0.3837], ["Si", 0.3333, 0.1667, 0.3837], ["Si", 0.5, 0.5, 0.3837], ["Si", 0.6667, 0.8333, 0.3837], ["Si", 0.5, 1.0, 0.3837], ["Si", 0.6667, 0.3333, 0.3837], ["Si", 0.8333, 0.6667, 0.3837], ["Si", 0.8333, 0.1667, 0.3837], ["C", 0.1667, 0.6667, 0.3697], ["C", 0.3333, 0.0, 0.3697], ["C", 0.1667, 0.1667, 0.3697], ["C", 0.3333, 0.5, 0.3697], ["C", 0.5, 0.8333, 0.3697], ["C", 0.5, 0.3333, 0.3697], ["C", 0.6667, 0.6667, 0.3697], ["C", 0.8333, 0.0, 0.3697], ["C", 0.6667, 0.1667, 0.3697], ["C", 0.8333, 0.5, 0.3697], ["C", 0.0, 0.8333, 0.3697], ["C", 0.0, 0.3333, 0.3697], ["H", 0.1667, 0.6667, 0.346], ["H", 0.3333, 0.0, 0.346], ["H", 0.1667, 0.1667, 0.346], ["H", 0.3333, 0.5, 0.346], ["H", 0.5, 0.8333, 0.346], ["H", 0.5, 0.3333, 0.346], ["H", 0.6667, 0.6667, 0.346], ["H", 0.8333, 0.0, 0.346], ["H", 0.6667, 0.1667, 0.346], ["H", 0.8333, 0.5, 0.346], ["H", 0.0, 0.8333, 0.346], ["H", 0.0, 0.3333, 0.346], ["Si", 0.0004, 0.5007, 0.0017], ["Si", 0.1664, 0.8307, 0.001], ["Si", 0.0057, 0.999, 0.9988], ["Si", 0.1682, 0.3356, 0.0], ["Si", 0.3303, 0.6659, 1.0], ["Si", 0.3355, 0.1656, 0.0011], ["Si", 0.5014, 0.5004, 0.0017], ["Si", 0.6671, 0.8285, 0.9993], ["Si", 0.4998, 0.9997, 0.0002], ["Si", 0.664, 0.3294, 0.9997], ["Si", 0.829, 0.6638, 0.9999], ["Si", 0.8347, 0.1648, 0.9993], ["C", 0.1669, 0.6662, 0.0157], ["C", 0.3323, 0.9975, 0.0146], ["C", 0.1683, 0.1678, 0.0132], ["C", 0.3334, 0.5007, 0.0137], ["C", 0.5007, 0.8325, 0.0124], ["C", 0.5005, 0.3329, 0.0146], ["C", 0.667, 0.6662, 0.0156], ["C", 0.8357, 0.998, 0.0121], ["C", 0.6687, 0.1652, 0.0137], ["C", 0.8308, 0.4972, 0.0131], ["C", 0.999, 0.8308, 0.0132], ["C", 0.9997, 0.3319, 0.0135], ["Si", 0.167, 0.6668, 0.0565], ["Si", 0.3329, 0.9992, 0.056], ["Si", 0.1669, 0.1669, 0.0555], ["Si", 0.3331, 0.5003, 0.0557], ["Si", 0.5, 0.833, 0.0552], ["Si", 0.5003, 0.3334, 0.056], ["Si", 0.667, 0.6669, 0.0563], ["Si", 0.8337, 0.9993, 0.055], ["Si", 0.6673, 0.1665, 0.0556], ["Si", 0.8321, 0.4992, 0.0555], ["Si", 0.9994, 0.8327, 0.0554], ["Si", 0.9997, 0.3328, 0.0556], ["C", 0.1667, 0.5, 0.0696], ["C", 0.3333, 0.8333, 0.0696], ["C", 0.1667, 1.0, 0.0696], ["C", 0.3333, 0.3333, 0.0696], ["C", 0.5, 0.6667, 0.0696], ["C", 0.5, 0.1667, 0.0696], ["C", 0.6667, 0.5, 0.0696], ["C", 0.8333, 0.8333, 0.0696], ["C", 0.6667, 1.0, 0.0696], ["C", 0.8333, 0.3333, 0.0696], ["C", 0.0, 0.6667, 0.0696], ["C", 0.0, 0.1667, 0.0696], ["Si", 0.1667, 0.5, 0.1115], ["Si", 0.3333, 0.8333, 0.1115], ["Si", 0.1667, 1.0, 0.1115], ["Si", 0.3333, 0.3333, 0.1115], ["Si", 0.5, 0.6667, 0.1115], ["Si", 0.5, 0.1667, 0.1115], ["Si", 0.6667, 0.5, 0.1115], ["Si", 0.8333, 0.8333, 0.1115], ["Si", 0.6667, 1.0, 0.1115], ["Si", 0.8333, 0.3333, 0.1115], ["Si", 0.0, 0.6667, 0.1115], ["Si", 0.0, 0.1667, 0.1115], ["C", 0.1667, 0.6667, 0.1254], ["C", 0.3333, 0.0, 0.1254], ["C", 0.1667, 0.1667, 0.1254], ["C", 0.3333, 0.5, 0.1254], ["C", 0.5, 0.8333, 0.1254], ["C", 0.5, 0.3333, 0.1254], ["C", 0.6667, 0.6667, 0.1254], ["C", 0.8333, 0.0, 0.1254], ["C", 0.6667, 0.1667, 0.1254], ["C", 0.8333, 0.5, 0.1254], ["C", 0.0, 0.8333, 0.1254], ["C", 0.0, 0.3333, 0.1254], ["Si", 0.1667, 0.6667, 0.1672], ["Si", 0.3333, 0.0, 0.1672], ["Si", 0.1667, 0.1667, 0.1672], ["Si", 0.3333, 0.5, 0.1672], ["Si", 0.5, 0.8333, 0.1672], ["Si", 0.5, 0.3333, 0.1672], ["Si", 0.6667, 0.6667, 0.1672], ["Si", 0.8333, 0.0, 0.1672], ["Si", 0.6667, 0.1667, 0.1672], ["Si", 0.8333, 0.5, 0.1672], ["Si", 0.0, 0.8333, 0.1672], ["Si", 0.0, 0.3333, 0.1672], ["C", 1.0, 0.5, 0.181], ["C", 0.1667, 0.8333, 0.181], ["C", 0.0, 0.0, 0.181], ["C", 0.1667, 0.3333, 0.181], ["C", 0.3333, 0.6667, 0.181], ["C", 0.3333, 0.1667, 0.181], ["C", 0.5, 0.5, 0.181], ["C", 0.6667, 0.8333, 0.181], ["C", 0.5, 1.0, 0.181], ["C", 0.6667, 0.3333, 0.181], ["C", 0.8333, 0.6667, 0.181], ["C", 0.8333, 0.1667, 0.181], ["Si", 1.0, 0.5, 0.2229], ["Si", 0.1667, 0.8333, 0.2229], ["Si", 0.0, 0.0, 0.2229], ["Si", 0.1667, 0.3333, 0.2229], ["Si", 0.3333, 0.6667, 0.2229], ["Si", 0.3333, 0.1667, 0.2229], ["Si", 0.5, 0.5, 0.2229], ["Si", 0.6667, 0.8333, 0.2229], ["Si", 0.5, 1.0, 0.2229], ["Si", 0.6667, 0.3333, 0.2229], ["Si", 0.8333, 0.6667, 0.2229], ["Si", 0.8333, 0.1667, 0.2229], ["C", 0.1667, 0.6667, 0.2369], ["C", 0.3333, 0.0, 0.2369], ["C", 0.1667, 0.1667, 0.2369], ["C", 0.3333, 0.5, 0.2369], ["C", 0.5, 0.8333, 0.2369], ["C", 0.5, 0.3333, 0.2369], ["C", 0.6667, 0.6667, 0.2369], ["C", 0.8333, 0.0, 0.2369], ["C", 0.6667, 0.1667, 0.2369], ["C", 0.8333, 0.5, 0.2369], ["C", 0.0, 0.8333, 0.2369], ["C", 0.0, 0.3333, 0.2369], ["H", 0.1667, 0.6667, 0.2606], ["H", 0.3333, 0.0, 0.2606], ["H", 0.1667, 0.1667, 0.2606], ["H", 0.3333, 0.5, 0.2606], ["H", 0.5, 0.8333, 0.2606], ["H", 0.5, 0.3333, 0.2606], ["H", 0.6667, 0.6667, 0.2606], ["H", 0.8333, 0.0, 0.2606], ["H", 0.6667, 0.1667, 0.2606], ["H", 0.8333, 0.5, 0.2606], ["H", 0.0, 0.8333, 0.2606], ["H", 0.0, 0.3333, 0.2606], ["O", 0.8479, 0.6954, 0.6445], ["La", 0.0089, 0.5905, 0.7566], ["O", 0.0325, 0.1672, 0.9225], ["O", 0.4818, 0.1477, 0.9152], ["O", 0.4173, 0.0211, 0.7939], ["O", 0.6319, 0.815, 0.6422], ["Si", 0.1815, 0.4397, 0.7295], ["O", 0.8658, 0.9842, 0.8457], ["O", 0.1053, 0.9705, 0.8295], ["O", 0.9216, 0.3456, 0.9177], ["La", 0.719, 0.8539, 0.8831], ["O", 0.0166, 0.5179, 0.642], ["O", 0.5049, 0.4859, 0.6397], ["Si", 0.9704, 0.2625, 0.7997], ["O", 0.5719, 0.9778, 0.8527], ["O", 0.1689, 0.3483, 0.9638], ["O", 0.0038, 0.3833, 0.7279], ["O", 0.4863, 0.8369, 0.7064], ["O", 0.0618, 0.4328, 0.7962], ["Si", 0.3258, 0.8841, 0.7728], ["Si", 0.9034, 0.8359, 0.667], ["O", 0.3054, 0.7354, 0.841], ["Si", 0.3385, 0.075, 0.8926], ["Si", 0.419, 0.8442, 0.8657], ["La", 0.1257, 0.1949, 0.6775], ["O", 0.8523, 0.1697, 0.643], ["O", 0.8864, 0.1822, 0.7682], ["La", 0.7335, 0.2362, 0.8631], ["O", 0.6397, 0.304, 0.9633], ["O", 0.1645, 0.8114, 0.9645], ["O", 0.7247, 0.181, 0.719], ["O", 0.3756, 0.1921, 0.8671], ["O", 0.5169, 0.6384, 0.7342], ["Si", 0.8746, 0.1817, 0.9282], ["O", 0.2379, 0.585, 0.7479], ["O", 0.9025, 0.5768, 0.8126], ["O", 0.9752, 0.9789, 0.6429], ["O", 0.6301, 0.6309, 0.9154], ["La", 0.4755, 0.6285, 0.6793], ["O", 0.0356, 0.0036, 0.9632], ["O", 0.7558, 0.0793, 0.9055], ["O", 0.4191, 0.2949, 0.7638], ["O", 0.3547, 0.1614, 0.9653], ["O", 0.1918, 0.7511, 0.7911], ["La", 0.6246, 0.4776, 0.7389], ["La", 0.306, 0.5878, 0.7983], ["O", 0.1848, 0.3492, 0.6411], ["Si", 0.494, 0.1598, 0.9507], ["O", 0.329, 0.32, 0.9202], ["La", 0.3461, 0.1806, 0.8127], ["Si", 0.1574, 0.6649, 0.9518], ["O", 0.184, 0.4387, 0.9055], ["O", 0.168, 0.6842, 0.6904], ["O", 0.6654, 0.8029, 0.9633], ["O", 0.5233, 0.3984, 0.6897], ["Si", 0.7422, 0.4518, 0.803], ["O", 0.0659, 0.1904, 0.8123], ["Si", 0.1921, 0.326, 0.9296], ["La", 0.0858, 0.7364, 0.8402], ["O", 0.0174, 0.5229, 0.966], ["Si", 0.5804, 0.5906, 0.8223], ["O", 0.1694, 0.808, 0.6417], ["La", 0.6987, 0.0234, 0.6786], ["La", 0.4375, 0.484, 0.8829], ["O", 0.4113, 0.4564, 0.8277], ["Si", 0.875, 0.2123, 0.7324], ["Si", 0.1572, 0.6563, 0.6562], ["O", 0.7762, 0.8234, 0.6884], ["O", 0.9975, 0.4885, 0.8686], ["O", 0.8027, 0.6565, 0.9639], ["O", 0.1906, 0.0272, 0.912], ["O", 0.9332, 0.1219, 0.7126], ["O", 0.8778, 0.9234, 0.7924], ["O", 0.7578, 0.3996, 0.7703], ["O", 0.4984, 0.0191, 0.9641], ["O", 0.359, 0.2, 0.6448], ["Si", 0.9816, 0.01, 0.82], ["O", 0.446, 0.8245, 0.7669], ["O", 0.6514, 0.5396, 0.7963], ["Si", 0.262, 0.2046, 0.7477], ["O", 0.0446, 0.8949, 0.6884], ["O", 0.1257, 0.6412, 0.9167], ["O", 0.6571, 0.6253, 0.8542], ["O", 0.4987, 0.0028, 0.6462], ["Si", 0.5323, 0.7978, 0.7381], ["Si", 0.0433, 0.003, 0.9274], ["O", 0.8403, 0.1619, 0.9629], ["O", 0.6454, 0.3298, 0.8275], ["O", 0.3057, 0.6599, 0.6422], ["O", 0.1983, 0.3193, 0.7487], ["O", 0.5617, 0.7224, 0.8101], ["O", 0.2634, 0.1529, 0.7139], ["O", 0.8325, 0.209, 0.8217], ["O", 0.2459, 0.444, 0.6973], ["O", 0.6462, 0.3382, 0.6427], ["O", 0.259, 0.8896, 0.7416], ["La", 0.289, 0.9405, 0.6932], ["O", 0.5165, 0.517, 0.9659], ["Si", 0.0564, 0.4832, 0.9003], ["Si", 0.6577, 0.6534, 0.9498], ["Si", 0.5118, 0.3502, 0.6563], ["O", 0.9054, 0.8795, 0.9127], ["O", 0.3035, 0.6655, 0.9637], ["O", 0.4568, 0.7424, 0.8861], ["O", 0.6963, 0.9107, 0.7476], ["La", 0.673, 0.9687, 0.7992], ["La", 0.9242, 0.9096, 0.7413], ["O", 0.1609, 0.071, 0.7688], ["O", 0.8596, 0.6701, 0.7399], ["O", 0.3269, 0.9226, 0.8801]]}, "definitions": "The barrier for holes is the channel's valence edge less the insulator's, and that for electrons is the insulator's conduction edge less the channel's. By our own rule, the glass's valence edge passes over one filled level for every 20 anions, which in oxides usually puts it 0.2 to 0.7 eV under the highest, and with nitrogen can put it further. Its conduction edge passes over up to as many empty levels that are spread over fewer than ten atoms.", "run_times": ["r²SCAN and HSE06 on the channel's crystal (8 atoms): 8 s on 16 vCPUs (Intel Xeon).", "melt, quench and vibrations of the glass with PET-MAD, 6 runs (112 atoms): 1,949 to 2,708 s each on 4 vCPUs (AMD EPYC).", "r²SCAN relaxation of the glass in the DFT code, 6 runs (112 atoms): 209 to 543 s each on 16 vCPUs (AMD EPYC).", "levels of the glass in the DFT code, once with HSE06 and twice with dielectric-dependent PBE0, 6 runs (112 atoms): 307 to 638 s each on 16 vCPUs (AMD EPYC).", "melt and quench of the insulator on the channel with PET-MAD, 10 runs (278 atoms): 649 to 1,363 s each on 16 vCPUs (AMD EPYC, Intel Xeon).", "r²SCAN relaxation of the stack in the DFT code, 10 runs (374 atoms): 213 to 959 s each on 16 vCPUs (AMD EPYC, Intel Xeon)."]}